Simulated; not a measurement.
{"conductor": "Rh (fcc)", "space_group": "Fm-3m (225)", "shape": "a free-standing (110) film", "atoms_in_the_bare_cut's_repeat": "Rh30", "nominal_thickness_nm_at_r²SCAN's_lattice": 4.04, "series": ["The (110) films of Rh (fcc)"], "about": "The ballistic conductance counts the channels that are open along the current, with the atoms at rest. It's the most that this perfect periodic structure could pass, with ideal contacts, and isn't a resistivity: a real line conducts far less once it's longer than a mean free path, and roughness can scatter its surface's states most.", "method": "Plane-wave PAW DFT in VASP, in r²SCAN, PBEsol, RPBE and PBEsol+SOC, at 450 eV, with the datasets Rh_pv, about 15 Å of vacuum and no dipole correction. The structure is r²SCAN's, and in PBEsol and RPBE it's scaled evenly to that method's own bulk volume, without being relaxed again. PBEsol+SOC adds spin–orbit coupling to PBEsol's converged potential, without further self-consistency. The self-consistent run, which gives the work function, has a Gaussian smearing of 0.06 eV, and k-points that span 60 Å or more. In its fixed potential we took the bands and their slopes at 204 k-points in r²SCAN. Our own script then continued each level linearly across its cell of that mesh, found the chemical potential at 300 K, and averaged the number of open channels over the electrons' energies. The bulk's values are calculated likewise, along the same direction. The nominal thickness is that of a layer that holds the conductor's atoms at the bulk's mean volume for an atom. The excess energy is at 0 K, over as much of the bulk crystal as its atoms make. 1 fΩ m² is 10⁻¹⁵ Ω m², and one quantum is 77.5 µS.", "structure_found_by": "It's a flat cut through the crystal. It keeps r²SCAN's bulk lattice along its plane, in the shortest repeat. PBEsol relaxed all its atoms, both as cut and from a shaken start with no symmetry. The shaken one ended no lower, to within 9 meV, so r²SCAN then relaxed the other. Longer repeats and other packings weren't searched, so it needn't be the lowest form, and a real film might reconstruct or break up. r²SCAN's relaxation has 0.1 eV of smearing, and k-points that span 40 Å or more. With those it also tried a start with parallel moments and one with mixed signs. The cell is 0.026 eV lower with moments, so it was relaxed again with them, and the other methods start from those. Each method's final run also started from larger moments, whose state is taken, with no further relaxation, if it's over 3 meV lower. Another magnetic order may be lower still.", "tests": "Our sums gave free electrons' exact conductance within 1% in one, two and three dimensions, but they can miscount at a node or a small gap, usually upwards, unless the mesh there is very fine. Several metals' bulk conductances are within about 1% of those that a second code, our DFT code, gave by another method, and CoSi's and CuAl2's within 3%. A finer mesh moved most tested bulks' by at most about 1%. In seven films, of Cu, Ru, Mo, NiAl, MoP, CoSi and NbAs, a cutoff of 600 eV, 5 Å more vacuum, denser k-points or a finer mesh for the bands moved r²SCAN's conductance by at most 1.1%, its excess energy by 0.4% and its work function by 0.03 eV (0.7%). ", "lab_check": "The conductance hasn't been checked against measurements. The work functions missed our check, on 24 clean faces of ten elements, in films of 1.5 nm or more, against Derry, Kern and Worth's recommended values (as arXiv:1902.07811 quotes them). On average r²SCAN's were 0.28 eV (5.9%) off, PBEsol's 0.20 eV (4.2%) and RPBE's 0.41 eV (8.7%), mostly too low, where our mark was 5%. Their changes between faces were 38 to 43% off, against a mark of 35%, though about 89% had the right sign.", "doubts": ["Some of these results are doubtful; see the notes after them."], "results": {"r²SCAN": {"ballistic_conductance_along": {"[1-10]": {"in_quanta_of_2e2_over_h_per_nm_of_width": 93.0, "per_area_of_the_cross_section_per_fOhm_m2": 1.79, "the_bulk's_per_fOhm_m2": 2.31, "over_the_bulk's": 0.772, "quanta_with_the_chemical_potential_shifted_by_eV": {"-0.2": 91.9, "-0.1": 92.8, "+0.1": 93.9, "+0.2": 94.2}, "percent_in_the_up_spin": 54, "conductivity_over_the_bulk's_if_all_states_had_one_lifetime": 0.663}, "[001]": {"in_quanta_of_2e2_over_h_per_nm_of_width": 81.1, "per_area_of_the_cross_section_per_fOhm_m2": 1.56, "the_bulk's_per_fOhm_m2": 2.38, "over_the_bulk's": 0.655, "quanta_with_the_chemical_potential_shifted_by_eV": {"-0.2": 77.9, "-0.1": 79.2, "+0.1": 84.4, "+0.2": 86.0}, "percent_in_the_up_spin": 60, "conductivity_over_the_bulk's_if_all_states_had_one_lifetime": 0.482}}, "density_of_states_at_the_chemical_potential_per_eV_and_atom_of_the_conductor": 1.24, "the_bulk's_density_of_states": 1.23, "work_function_eV": 4.45, "excess_energy_eV_per_atom": 0.109, "excess_energy_per_nominal_surface_J_m2": 2.57, "moments_in_the_atoms'_spheres_muB": {"least": -0.04, "most": 0.76, "sum": 2.36}}, "PBEsol": {"lengths_scaled_by": 0.9935, "ballistic_conductance_along": {"[1-10]": {"in_quanta_of_2e2_over_h_per_nm_of_width": 92.3, "per_area_of_the_cross_section_per_fOhm_m2": 1.78, "the_bulk's_per_fOhm_m2": 2.33, "over_the_bulk's": 0.767, "quanta_with_the_chemical_potential_shifted_by_eV": {"-0.2": 88.7, "-0.1": 89.2, "+0.1": 94.5, "+0.2": 98.1}, "conductivity_over_the_bulk's_if_all_states_had_one_lifetime": 0.636}, "[001]": {"in_quanta_of_2e2_over_h_per_nm_of_width": 79.7, "per_area_of_the_cross_section_per_fOhm_m2": 1.54, "the_bulk's_per_fOhm_m2": 2.39, "over_the_bulk's": 0.643, "quanta_with_the_chemical_potential_shifted_by_eV": {"-0.2": 70.7, "-0.1": 73.3, "+0.1": 86.2, "+0.2": 94.1}, "conductivity_over_the_bulk's_if_all_states_had_one_lifetime": 0.436}}, "density_of_states_at_the_chemical_potential_per_eV_and_atom_of_the_conductor": 1.3, "the_bulk's_density_of_states": 1.24, "work_function_eV": 4.7, "excess_energy_eV_per_atom": 0.119, "excess_energy_per_nominal_surface_J_m2": 2.83, "moments_in_the_atoms'_spheres_muB": "none"}, "RPBE": {"lengths_scaled_by": 1.0128, "ballistic_conductance_along": {"[1-10]": {"in_quanta_of_2e2_over_h_per_nm_of_width": 91.7, "per_area_of_the_cross_section_per_fOhm_m2": 1.74, "the_bulk's_per_fOhm_m2": 2.26, "over_the_bulk's": 0.769, "quanta_with_the_chemical_potential_shifted_by_eV": {"-0.2": 86.8, "-0.1": 88.9, "+0.1": 93.5, "+0.2": 97.3}, "conductivity_over_the_bulk's_if_all_states_had_one_lifetime": 0.633}, "[001]": {"in_quanta_of_2e2_over_h_per_nm_of_width": 79.1, "per_area_of_the_cross_section_per_fOhm_m2": 1.5, "the_bulk's_per_fOhm_m2": 2.33, "over_the_bulk's": 0.644, "quanta_with_the_chemical_potential_shifted_by_eV": {"-0.2": 67.9, "-0.1": 72.2, "+0.1": 86.5, "+0.2": 94.8}, "conductivity_over_the_bulk's_if_all_states_had_one_lifetime": 0.432}}, "density_of_states_at_the_chemical_potential_per_eV_and_atom_of_the_conductor": 1.46, "the_bulk's_density_of_states": 1.38, "work_function_eV": 4.42, "excess_energy_eV_per_atom": 0.092, "excess_energy_per_nominal_surface_J_m2": 2.1, "moments_in_the_atoms'_spheres_muB": "none"}, "PBEsol+SOC": {"lengths_scaled_by": 0.9935, "ballistic_conductance_along": {"[1-10]": {"in_quanta_of_2e2_over_h_per_nm_of_width": 86.3, "per_area_of_the_cross_section_per_fOhm_m2": 1.67, "the_bulk's_per_fOhm_m2": 2.28, "over_the_bulk's": 0.731, "quanta_with_the_chemical_potential_shifted_by_eV": {"-0.2": 85.3, "-0.1": 85.0, "+0.1": 87.8, "+0.2": 89.5}, "conductivity_over_the_bulk's_if_all_states_had_one_lifetime": 0.589}, "[001]": {"in_quanta_of_2e2_over_h_per_nm_of_width": 71.1, "per_area_of_the_cross_section_per_fOhm_m2": 1.37, "the_bulk's_per_fOhm_m2": 2.35, "over_the_bulk's": 0.586, "quanta_with_the_chemical_potential_shifted_by_eV": {"-0.2": 66.4, "-0.1": 66.4, "+0.1": 77.4, "+0.2": 82.1}, "conductivity_over_the_bulk's_if_all_states_had_one_lifetime": 0.367}}, "density_of_states_at_the_chemical_potential_per_eV_and_atom_of_the_conductor": 1.31, "the_bulk's_density_of_states": 1.24}}, "agreement_on_the_conductance_per_area": {"[1-10]": {"range_across_methods_as_percent_of_their_mean": 7, "it_is": "below the bulk's in every method"}, "[001]": {"range_across_methods_as_percent_of_their_mean": 12, "it_is": "below the bulk's in every method"}}, "inside_the_film": {"about": "In r²SCAN. The shares of the conductance along [1-10] weigh each state by its projections on the atoms' spheres, which favour d orbitals.", "layers": 30, "spacings_of_the_top_layers_in_the_bulk_and_here_A": [[1.345, 1.198], [1.345, 1.394], [1.345, 1.352]], "percent_of_the_conductance_by_layer_from_the_top": [["Rh", 3.6], ["Rh", 3.4], ["Rh", 3.1], ["Rh", 3.4], ["Rh", 3.2], ["Rh", 3.1], ["Rh", 3.4], ["Rh", 3.2], ["Rh", 3.3], ["Rh", 3.4], ["Rh", 3.3], ["Rh", 3.3], ["Rh", 3.4], ["Rh", 3.4], ["Rh", 3.3], ["Rh", 3.3], ["Rh", 3.4], ["Rh", 3.4], ["Rh", 3.3], ["Rh", 3.3], ["Rh", 3.4], ["Rh", 3.3], ["Rh", 3.2], ["Rh", 3.4], ["Rh", 3.1], ["Rh", 3.2], ["Rh", 3.4], ["Rh", 3.1], ["Rh", 3.4], ["Rh", 3.6]], "surface_states": {"about": "States with over three quarters of their weight within 5 Å of the outermost atoms. We haven't tested which of them are topological.", "percent_of_the_conductance": 2, "percent_of_the_atoms_that_lie_there": 27}}, "structure_in_r²SCAN": {"repeat_A": [[2.6902, 0.0, 0.0], [0.0, 3.8045, 0.0]], "currents'_directions": {"[1-10]": [1.0, 0.0, 0.0], "[001]": [0.0, 1.0, 0.0]}, "atoms_A": [["Rh", 1.345, 1.902, 7.601], ["Rh", 0.0, 0.0, 8.798], ["Rh", 1.345, 1.902, 10.192], ["Rh", 0.0, 0.0, 11.545], ["Rh", 1.345, 1.902, 12.856], ["Rh", 0.0, 0.0, 14.212], ["Rh", 1.345, 1.902, 15.567], ["Rh", 0.0, 0.0, 16.9], ["Rh", 1.345, 1.902, 18.253], ["Rh", 0.0, 0.0, 19.602], ["Rh", 1.345, 1.902, 20.942], ["Rh", 0.0, 0.0, 22.291], ["Rh", 1.345, 1.902, 23.637], ["Rh", 0.0, 0.0, 24.981], ["Rh", 1.345, 1.902, 26.327], ["Rh", 0.0, 0.0, 27.673], ["Rh", 1.345, 1.902, 29.019], ["Rh", 0.0, 0.0, 30.363], ["Rh", 1.345, 1.902, 31.709], ["Rh", 0.0, 0.0, 33.058], ["Rh", 1.345, 1.902, 34.398], ["Rh", 0.0, 0.0, 35.747], ["Rh", 1.345, 1.902, 37.1], ["Rh", 0.0, 0.0, 38.433], ["Rh", 1.345, 1.902, 39.788], ["Rh", 0.0, 0.0, 41.144], ["Rh", 1.345, 1.902, 42.455], ["Rh", 0.0, 0.0, 43.808], ["Rh", 1.345, 1.902, 45.202], ["Rh", 0.0, 0.0, 46.399]], "their_moments_muB": [0.74, 0.44, 0.02, 0.01, 0.0, -0.04, -0.03, -0.01, 0.0, 0.01, 0.02, 0.01, -0.01, 0.0, -0.01, -0.01, 0.0, -0.01, 0.01, 0.02, 0.01, 0.0, -0.01, -0.03, -0.04, 0.0, 0.01, 0.02, 0.44, 0.74]}, "notes_on_the_results": {"doubts": ["It has moments in r²SCAN, unlike the bulk in these runs. r²SCAN tends to overestimate a metal's moments, so they may be too large or spurious.", "The methods differ by over half on the largest moment, which is part of their spread."]}, "run_times": ["r²SCAN relaxation of a bulk crystal, in VASP, 2 runs (1 atoms): 15 to 30 s each on 16 vCPUs (AMD EPYC).", "r²SCAN bands of a bulk crystal, in VASP (1 atoms): 231 s on 16 vCPUs (Intel Xeon).", "PBEsol relaxation of a bulk crystal, in VASP, 2 runs (1 atoms): 5 to 12 s each on 16 vCPUs (AMD EPYC).", "PBEsol bands of a bulk crystal, in VASP (1 atoms): 99 s on 16 vCPUs (AMD EPYC).", "RPBE relaxation of a bulk crystal, in VASP, 2 runs (1 atoms): 14 to 16 s each on 16 vCPUs (AMD EPYC).", "RPBE bands of a bulk crystal, in VASP (1 atoms): 103 s on 16 vCPUs (AMD EPYC).", "PBEsol bands with spin–orbit coupling of a bulk crystal, in VASP (1 atoms): 323 s on 16 vCPUs (AMD EPYC).", "PBEsol relaxation of a film, in VASP, 2 runs (30 atoms): 2,995 to 8,270 s each on 32 vCPUs (AMD EPYC).", "r²SCAN relaxation of a film, in VASP, 2 runs (30 atoms): 12,821 to 15,509 s each on 32 vCPUs (AMD EPYC).", "r²SCAN single point of a film, in VASP, 3 runs (30 atoms): 23,269 to 40,966 s each on 32 vCPUs (AMD EPYC, Intel Xeon).", "r²SCAN bands of a film, in VASP (30 atoms): 25,898 s on 32 vCPUs (Intel Xeon).", "r²SCAN single point of a bulk crystal, in VASP (1 atoms): 80 s on 16 vCPUs (AMD EPYC).", "PBEsol bands of a film, in VASP (30 atoms): 15,697 s on 32 vCPUs (AMD EPYC).", "PBEsol single point of a film, in VASP (30 atoms): 8,168 s on 32 vCPUs (AMD EPYC).", "PBEsol single point of a bulk crystal, in VASP (1 atoms): 42 s on 16 vCPUs (Intel Xeon).", "RPBE bands of a film, in VASP (30 atoms): 12,129 s on 32 vCPUs (AMD EPYC).", "RPBE single point of a film, in VASP (30 atoms): 7,337 s on 32 vCPUs (AMD EPYC).", "RPBE single point of a bulk crystal, in VASP (1 atoms): 30 s on 16 vCPUs (AMD EPYC).", "PBEsol bands with spin–orbit coupling of a film, in VASP (30 atoms): 25,153 s on 32 vCPUs (AMD EPYC)."]}